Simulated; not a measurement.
{"formula": "Rb2Se3", "space_group": "Cmc2_1", "property": "electronic permittivity and Born charges", "method": {"name": "HSE06 perturbation theory, with the ions held, on the structure from r²SCAN+rVV10", "program": "dft", "known_error": "In our tests of HSE06 on 19 crystals without moments, the electronic permittivity was typically 2% from the measured one, and at worst 35% too low."}, "notes": ["The indices and the reflectance, at normal incidence, hold well below the gap and above the vibrations, and the polarisability is by Clausius and Mossotti's relation. A single permittivity is a mean over directions, and the single index and the reflectance follow from the mean electronic permittivity. The principal indices are listed lowest first, and the birefringence is their spread.", "Tensors have x along a and y in the plane of a and b, and a Born tensor is that of the atom at its site's listed position, with a row for each direction of the field. An element's sites are numbered in the structure's order.", "The structure's stability wasn't tested in HSE06."], "caution": "Some of these results are doubtful; see the notes after them.", "structure": {"cell": {"a": 7.766, "b": 10.853, "c": 7.838}, "sites": [["Rb", "4a", 0, 0.0802, 0], ["Rb", "4a", 0, 0.402, 0.2209], ["Se", "4a", 0, 0.2893, 0.6699], ["Se", "8b", 0.2411, 0.3377, 0.8473]], "relaxed_in": "r²SCAN+rVV10", "starting_structure": "a measured one from the Crystallography Open Database"}, "values": {"electronic_permittivity": 4.55, "refractive_index": 2.13, "principal_refractive_indices": [1.84, 2.123, 2.398], "birefringence": 0.558, "reflectance_below_the_gap": 0.131, "electronic_polarisability_Å3_per_formula_unit": 21.4, "electronic_permittivity_tensor": [[5.75, 0, 0], [0, 3.39, 0], [0, 0, 4.51]], "born_charges_e": [{"site": "Rb1", "mean": 1.23, "tensor": [[1.28, 0, 0], [0, 1.31, 0.07], [0, 0.03, 1.09]]}, {"site": "Rb2", "mean": 1.14, "tensor": [[0.93, 0, 0], [0, 1.3, 0.08], [0, 0.07, 1.2]]}, {"site": "Se1", "mean": 0.32, "tensor": [[1.45, 0, 0], [0, -0.57, 0.51], [0, 0.71, 0.08]]}, {"site": "Se2", "mean": -1.35, "tensor": [[-1.83, -0.38, -0.62], [-0.13, -1.02, -0.1], [-0.26, -0.21, -1.19]]}]}, "ground_state": {"method": "r²SCAN+rVV10", "program": "dft", "energy_above_hull_meV_per_atom": 0, "magnetic_order": "none"}, "notes_on_the_results": {"notes": ["Where the gap without exact exchange is narrow or closed, as it is here, HSE06's electronic permittivity can be far off.", "The remaining notes are on the crystal's structure and ground state.", "At its size, the gap in r²SCAN+rVV10 is typically 20 to 40% too narrow, by our tests, and can be under half the real one."]}, "run_times": {"this_property": ["HSE06 single point (10 atoms, 36 k-points): 28 s on 16 vCPUs (AMD EPYC).", "HSE06 DFPT permittivity and Born charges with their ground state (10 atoms, 36 k-points, further k-points of its own for the field's response): 97 s on 32 vCPUs (AMD EPYC).", "Together these used 59 vCPU-minutes."]}}